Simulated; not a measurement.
{"film": "amorphous In–Ga–Zn oxide (In:Ga:Zn = 1:3:6)", "defect": "one added H", "method": "Plane-wave PAW DFT in VASP 6.6.1, with the potentials In_d, Ga_d_GW, Zn, O and H, at 450 eV, in a periodic amorphous cell of about 72 metal atoms, made self-consistent at the one k-point (¼, ¼, ¼). Each run begins with a rough one in PBEsol, which in a charged cell gives a BRMIX warning, as it starts from neutral atoms. Every run is a single point at a structure that r²SCAN relaxed in our DFT code, in a cell that a learned potential had quenched. A defect's structure is a minimum from a search about one site. It needn't be the lowest there, nor its charge the stable one. The cell has one defect for about 100 O, and a uniform background cancels any charge. Its O are matched to the perfect film's by the least movement, which also names any vacant site, and a distance from the defect is from the nearest of that site and its H. r²SCAN and LAK are meta-GGAs, and HSE06 is a screened hybrid. A shift is a core electron's binding energy, as XPS sees it, less its element's mean in the perfect cell. An initial-state shift has no hole, and is that of the depth of r²SCAN's 1s level, for the metals too. A shift with the hole comes from the cost in total energy of taking an electron from one atom's O 1s, In 3d, Ga 2p or Zn 2p shell and out of the cell, while the valence electrons relax, without spin, and the atoms and the other core electrons are held. That cost less the 1s level's depth is set against its mean over eight O, or two atoms of that metal, drawn at random from the perfect cell, and the difference is added to the initial-state shift. A defect's cell is aligned with the perfect one on the levels of the half of the atoms that lie furthest from the defect. The atoms described are any hydroxyl's O, the nearest metal to any H on metal and, where electrons are trapped, the nearby metal or pair of metals whose spheres gain most s electrons in r²SCAN. Beside an H, those must also match the metals that hold the electrons in our DFT code. If that leaves no O or no metal, the most changed one is added, which is that within 4 Å whose 1s level the defect moves most, up or down. In, Ga and Zn count as bonded to O within 2.65, 2.35 and 2.5 Å, and to H within 2.45, 2.2 and 2.25, and H to O within 1.3.", "film's_making": "The film is modelled by 8 cubic, periodic and stoichiometric cells of 154 atoms, with no surface and no hydrogen of their own. A learned potential cooled each from a melt, at 10 K/ps from 1,900 to 700 K, at no pressure. r²SCAN relaxed the cells to zero pressure, though a cube keeps a shear stress of about 1 GPa, and aged them: it put a vacancy (neutral, and +2) or a proton at each O, or a hydride beside each metal atom, relaxed, undid that and relaxed again, and kept any form that was over 0.04 eV lower with no O–O or metal–metal bond. A wider search can still find lower ones. A sputtered or ALD film isn't made so, and its structure may differ.", "known_errors": "An initial-state shift can have the wrong sign beside a defect: in our first 450 or so defects, r²SCAN's hole added 0.4 to 1.0 eV at a hydroxyl, and took 0.3 to 1.0 eV from a metal with trapped electrons, 0.2 ± 0.1 from a hydride's metal and 0.1 ± 0.2 from an O beside a vacancy. Beside a charged defect that was alone, with no free carriers, the shifts would be roughly 0.2 eV higher for each positive charge and lower for each negative one, which can be 100% of them, and that isn't added. The few drawn atoms leave the zero of the shifts with a hole unsure by about 0.04 eV, or 8% of a shift of 0.5 eV. In five defects' cells, a cutoff of 600 eV or four k-points moved r²SCAN's shifts by at most 0.01 eV, or 2% of their mean size. Between gases, such shifts were within about 5% of those of PySCF with all electrons, though each metal had only two or three gases. No larger cell was tried, and no second code has repeated a film.", "lab_check": "Against hydroxyls' measured O 1s shifts in eight crystalline hydroxides and oxyhydroxides, r²SCAN's were 14% (0.16 eV) off on average, mostly too small, which passes our bar of 25%. LAK's and HSE06's were 12% off. In amorphous InGaZnO₄, ZnGa₂O₄ and ZnAl₂O₄, seven separations of O 1s from a metal's line, less the same in that metal's own oxide, were 92% (0.23 eV) off in r²SCAN, which misses that bar, though the sources themselves scatter by 0.1 to 0.3 eV. The shifts of metal–metal bonds in GaSe and InSe had the right sign and were 33% too small, but are too few for a test. No shift at a vacancy or a hydride was checked.", "series": "XPS shifts: added H atoms in amorphous In–Ga–Zn oxide (In:Ga:Zn = 1:3:6)", "cell": {"name": "cell 5, site 107", "atoms_with_no_defect": "In7 Ga21 Zn42 O84", "side_Å": 12.36, "film's_density_g/cm³": 5.44}, "charge": "−1", "hydrogen_is": "a hydroxyl", "atoms_within_4_Å_of_the_defect_or_described_below,_by_their_numbers_in_this_cell,_xyz_in_Å": "H 154: 0.00 0.00 0.00; O 90: -0.85 0.49 -0.06; O 126: 0.93 -1.25 0.67; Ga 15: -2.23 -0.51 0.89; O 107: 1.47 1.91 -1.13; Zn 31: 1.76 1.81 0.93; Ga 23: 0.20 -2.76 -0.09; O 99: -1.83 -2.19 -0.04; Zn 39: -1.56 2.23 0.89; In 0: 0.58 -0.62 2.74; O 110: -1.51 -0.77 2.58; O 147: 0.19 2.48 1.92; O 75: 0.09 -2.58 -1.98; Ga 13: -0.03 2.85 -1.68; O 123: -3.13 1.09 0.31; O 146: 3.21 0.53 0.76; In 4: 3.00 -1.60 0.26; Zn 41: -1.85 -2.13 -2.01; Zn 44: -3.00 0.97 -1.63; O 145: -1.49 2.14 -2.55; O 88: 1.49 0.08 -3.46; Ga 25: 2.51 1.30 -2.56; O 91: -0.84 3.77 -0.28; Zn 65: 1.48 -1.85 -3.19; Zn 32: 2.25 0.77 4.17", "about_this_form": ["Its H is bonded as at charge +1, and metals nearby trap the two further electrons. Except in Ga-rich films with no In, such forms nearly always lie over their site's form at +1 in HSE06, even with the Fermi level at the conduction edge.", "The film doesn't go back once this defect is undone, so its changes include a lasting rearrangement."], "atoms": [{"line": "O 1s of atom 90", "is": "a hydroxyl's O", "neighbours_(and_how_many_O_each_metal_has)": "Ga at 1.96 Å (5 O), Zn at 2.11 Å (5 O); H at 0.981 Å", "from_the_defect_Å": 0.98, "in_the_perfect_film": "Zn at 1.92 Å (4 O), Zn at 1.94 Å (5 O), Zn at 1.97 Å (5 O), Zn at 2.01 Å (5 O)", "moved_from_there_Å": 2.99, "initial-state_shift_in_r²SCAN_eV": -0.58, "of_which_the_change_from_the_perfect_film_eV": -0.13, "shift_with_the_hole_eV": {"r²SCAN": -0.03, "LAK": 0.07, "HSE06": -0.07}}, {"line": "In 3d of atom 0", "is": "a metal with a share of the trapped electrons", "neighbours": "O at 2.11, 2.19 and 2.19 Å; nearest metal Zn at 2.60 Å", "from_the_defect_Å": 2.87, "in_the_perfect_film": "O at 2.04, 2.08, 2.11, 2.13 and 2.35 Å; nearest metal Zn at 2.96 Å", "moved_from_there_Å": 0.48, "s_electrons_gained_in_r²SCAN": 0.18, "initial-state_shift_in_r²SCAN_eV": -0.01, "of_which_the_change_from_the_perfect_film_eV": 0.43, "shift_with_the_hole_eV": {"r²SCAN": -0.5, "LAK": -0.53, "HSE06": -0.58}}, {"line": "Zn 2p of atom 32", "is": "a metal with a share of the trapped electrons", "neighbours": "O at 1.95, 2.01 and 2.04 Å; nearest metal In at 2.60 Å", "from_the_defect_Å": 4.8, "in_the_perfect_film": "O at 1.92, 1.94, 1.97 and 2.04 Å; nearest metal Zn at 2.68 Å", "moved_from_there_Å": 0.51, "s_electrons_gained_in_r²SCAN": 0.06, "initial-state_shift_in_r²SCAN_eV": 0.72, "of_which_the_change_from_the_perfect_film_eV": 0.69, "shift_with_the_hole_eV": {"r²SCAN": 0.03, "LAK": -0.02, "HSE06": -0.02}}], "other_atoms_within_4_Å": {"columns": "the atom (and its neighbours), its distance from the defect in Å, its initial-state shift in r²SCAN, and the change in that from the perfect film, in eV", "rows": ["O 126 (In2Ga) 1.69 -0.55 -0.03", "Ga 15 (5 O, was 4 O) 2.46 -0.30 -0.33", "O 107 (Ga2Zn) 2.66 0.11 0.37", "Zn 31 (4 O, was 5 O) 2.69 0.29 0.62", "Ga 23 (5 O) 2.77 -0.17 -0.05", "O 99 (InGa2Zn) 2.86 0.27 -0.17", "Zn 39 (5 O, was 4 O) 2.87 -0.36 -0.13", "O 110 (InGaZn) 3.09 -0.55 -0.19", "O 147 (Zn4, was InZn3) 3.14 -0.01 0.58", "O 75 (GaZn3) 3.25 0.23 -0.08", "Ga 13 (4 O) 3.30 0.01 0.23", "O 123 (GaZn3) 3.33 -0.45 -0.90", "O 146 (InZn3) 3.34 -0.26 0.05", "In 4 (6 O) 3.40 -0.51 -0.23", "Zn 41 (4 O) 3.47 0.18 -0.08", "Zn 44 (5 O) 3.55 -0.17 -0.04", "O 145 (Ga2Zn) 3.65 -0.09 0.08", "O 88 (Ga2Zn) 3.76 -0.06 0.06", "Ga 25 (4 O) 3.81 0.24 0.17", "O 91 (InGaZn2) 3.87 0.15 0.25", "Zn 65 (4 O) 3.97 -0.21 0.05"]}, "initial-state_shifts_in_r²SCAN_of_the_cell's_83_O_other_than_a_hydroxyl's": {"mean_change_from_the_perfect_film_of_the_11_within_4_Å_eV": 0.0, "greatest_eV": {"here": 0.93, "at_the_same_sites_in_the_perfect_film": 1.12}, "number_over_+0.8_eV": {"here": 2, "at_the_same_sites_in_the_perfect_film": 2}}, "rough_addition_to_the_shifts_beside_the_defect_if_it_were_alone,_with_no_background_or_free_carriers,_as_a_point_charge_in_the_film's_calculated_static_permittivity_eV": -0.24, "mean_seconds_for_one_hole_on_16_vCPUs,_with_the_last_two_starting_from_r²SCAN's_orbitals": {"the start in PBEsol": 169, "r²SCAN": 216, "LAK": 316, "HSE06": 2058}, "run_times": ["r²SCAN ground state, with core levels and field gradients, in VASP, 2 runs (154 to 155 atoms): 445 to 549 s each on 16 vCPUs (AMD EPYC).", "single points with a core hole in r²SCAN, then LAK, then HSE06, in VASP, 3 runs (155 atoms): 2,626 to 2,988 s each on 16 vCPUs (AMD EPYC, Intel Xeon).", "LAK ground state, with core levels and field gradients, in VASP (155 atoms): 494 s on 16 vCPUs (Intel Xeon).", "HSE06 ground state, with core levels and field gradients, in VASP (155 atoms): 2,214 s on 16 vCPUs (AMD EPYC)."]}